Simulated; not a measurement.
{"formula": "SrAu4ZnIn", "space_group": "I-4m2", "property": "relaxed structure and formation energy", "method": {"name": "r²SCAN", "program": "dft", "known_error": "On alloys and other crystals with few anions or none in our tests, it missed measured formation enthalpies by 0.05 eV per atom and volumes by 1.5% on average. Its competing phases and elements may have used any of our builds. Put on one zero, their energies agreed within 0.13 meV per atom in nine of ten, but about one magnetic run in fifty ended in another state."}, "notes": ["A learned potential took the relaxation's first steps, and DFT finished it. No distortion of lower symmetry was looked for, except any that an order of spins or orbitals brings, so the crystal may be unstable against one.", "The values with spin–orbit coupling rest on a further run, with no atom moved. All the others leave it out.", "The hull is built from a list of measured and predicted phases of these elements, in the same method. Most of those were relaxed by a learned potential and then loosely by DFT, which in a few left the potential's cell as it was.", "In our tests the cohesive energies of 22 transition metals missed by 0.4 eV per atom on average, and a compound carries its elements' errors in proportion.", "The states at the Fermi level are averaged over about 0.1 eV.", "The formation energy is relative to fcc Sr (ferromagnetic in r²SCAN, unlike the real metal; the moments lower that metal by about 8 meV per Sr atom), fcc Au, hcp Zn and tetragonal In.", "Our list of phases has no other structure of this formula, so none was compared."], "structure": {"cell": {"a": 7.157, "c": 5.527}, "sites": [["Sr", "2a", 0, 0, 0], ["Au", "8g", 0.3042, 0.3042, 0], ["Zn", "2c", 0, 0.5, 0.25], ["In", "2d", 0, 0.5, 0.75]], "relaxed_in": "r²SCAN", "before_relaxation": {"source": "a calculated one, made by putting other elements into a structure from the Materials Project or the Crystallography Open Database and relaxing it with the learned potential PET-OMat", "space_group": "I-4m2", "cell": {"a": 7.249, "c": 5.575}, "sites": [["Sr", "2a", 0, 0, 0], ["Au", "8g", 0.3043, 0.3043, 0], ["Zn", "2c", 0, 0.5, 0.25], ["In", "2d", 0, 0.5, 0.75]]}}, "values": {"formation_energy_eV_per_atom": -0.488, "energy_above_hull_meV_per_atom": 30, "cohesive_energy_eV_per_atom": 3.25, "band_gap_eV": 0.0, "states_at_fermi_level_per_eV_per_atom": 0.35, "unenhanced_sommerfeld_coefficient_mJ_per_K2_per_mol_of_atoms": 0.82, "density_g_per_cm3": 12.38, "volume_Å3_per_atom": 20.22, "magnetic_order": "none", "formation_energy_with_spin_orbit_eV_per_atom": -0.49, "band_gap_with_spin_orbit_eV": 0.0, "states_at_fermi_level_with_spin_orbit_per_eV_per_atom": 0.36, "dimensions_of_bonding": 3, "is_polar": false, "nearest_neighbours_Å": {"Zn–In": 2.76, "Au–Au": 2.8, "Sr–Au": 3.08}, "neighbours": {"Sr": "12 Au (4 at 3.08 and 8 at 3.40 Å)", "Au": "4 Au (2 at 2.80 and 2 at 2.97 Å), 2 Zn at 2.93 Å, 2 In at 2.93 Å and 3 Sr (1 at 3.08 and 2 at 3.40 Å)", "Zn": "2 In at 2.76 Å and 8 Au at 2.93 Å", "In": "2 Zn at 2.76 Å and 8 Au at 2.93 Å"}, "shortest_distances_of_other_pairs_Å": {"Sr–Zn": 3.84, "Sr–In": 3.84}, "lowest_mixture_of_other_formulas": [{"formula": "Sr2Au6Zn3", "space_group": "R-3c", "share_of_atoms": 0.524, "formation_energy_eV_per_atom": -0.593, "structure_is_from": "the Materials Project"}, {"formula": "SrAu5In", "space_group": "I-4m2", "share_of_atoms": 0.25, "formation_energy_eV_per_atom": -0.485, "structure_is_from": "the Materials Project"}, {"formula": "AuIn", "space_group": "Cmcm", "share_of_atoms": 0.143, "formation_energy_eV_per_atom": -0.28, "structure_is_from": "our own calculations"}, {"formula": "SrAu3In3", "space_group": "Pmmn", "share_of_atoms": 0.083, "formation_energy_eV_per_atom": -0.562, "structure_is_from": "the Materials Project"}], "energy_above_that_mixture_meV_per_atom": 30}, "notes_on_the_results": {"notes": ["No lower state came from starting with parallel spins."]}, "run_times": {"relaxation_and_ground_state": ["The learned potential PET-MAD, first guess at the structure, which DFT may not use (7 atoms): 13 s on 4 vCPUs (AMD EPYC).", "r²SCAN single point, 5 runs (7 atoms): from 11 s (4×4×4 k-mesh, spin-polarised) to 18 s (9×9×9 k-mesh) on 4 vCPUs (AMD EPYC), summing to 74 s.", "r²SCAN relaxation (7 atoms, 256 k-points, 4 steps): 21 s on 4 vCPUs (AMD EPYC).", "r²SCAN relaxation (7 atoms, 9×9×9 k-mesh, 4 steps): 11 s on 16 vCPUs (AMD EPYC).", "r²SCAN single point with band energies (7 atoms, 7×7×7 k-mesh, bands at 150 k-points): 32 s on 4 vCPUs (AMD EPYC).", "r²SCAN single point with density of states (7 atoms, 6×6×6 k-mesh, 12×12×12 k-mesh for the density of states): 28 s on 4 vCPUs (AMD EPYC).", "r²SCAN+SOC single point with density of states (7 atoms, 6×6×6 k-mesh, 12×12×12 k-mesh for the density of states): 30 s on 16 vCPUs (AMD EPYC).", "Together these used 22 vCPU-minutes."]}}